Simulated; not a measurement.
{"formula": "MgNi2O4", "space_group": "I4_1/a", "property": "band gap and magnetic moments under pressure", "method": {"name": "r²SCAN+U (U = 2.4 eV on Ni), from cells of slightly less and more volume with the shape and atoms relaxed, at 0 K", "program": "dft", "known_error": "In our tests of r²SCAN on nine mostly stiff crystals without moments, the gap's dE/d ln V was on average 1.0 eV from the measured one and its dE/dP 7 meV per GPa, though a soft crystal's error per GPa can be many times that, and those tests say nothing of a magnet's slopes."}, "notes": ["The remaining notes are on the crystal's structure and ground state.", "In our tests on oxides, the gap in r²SCAN with a U missed measured ones by 0.5 eV on average, and was about as often too wide as too narrow.", "r²SCAN+U can choose the wrong magnetic order, or give one to a crystal that really has none."], "structure": {"origin_choice": 2, "cell": {"a": 5.872, "c": 8.059}, "sites": [["Mg", "4a", 0, 0.25, 0.125], ["Ni", "8d", 0, 0, 0.5], ["O", "16f", 0.0266, 0.0213, 0.7339]], "relaxed_in": "r²SCAN+U (U = 2.4 eV on Ni)", "starting_structure": "a calculated one from the Materials Project"}, "values": {"gap_slope_with_pressure_meV_per_GPa": 5.8, "gap_slope_with_log_volume_eV": -1.02, "least_direct_gap_slope_with_log_volume_eV": -1.43, "log_moment_slope_with_log_volume": 0.99, "hydrostatic_bulk_modulus_GPa": 177}, "ground_state": {"method": "r²SCAN+U", "program": "dft", "energy_above_hull_meV_per_atom": 33, "band_gap_eV": 0.38, "magnetic_order": "ferromagnetic"}, "notes_on_the_results": {"notes": ["With 1% less and more volume (steps of 0.01 in ln V), and the shape and atoms relaxed, in the same magnetic order, the pressure changes by +1.81 and −1.73 GPa, which is a bulk modulus of 177 GPa. Each 1% of volume changes a by 0.37% and c by 0.25%.", "The r²SCAN+U gap changes by +10 meV when squeezed and by −10 meV when stretched, so dE/d ln V is −1.02 eV and dE/dP is 5.8 meV per GPa.", "The least direct gap changes by +14 meV when squeezed and by −15 meV when stretched, so its dE/d ln V is −1.43 eV and its dE/dP is 8.1 meV per GPa.", "The integral of the spin density's size, which is 0.35 μB per atom, changes by −0.97% when squeezed and by +1.02% when stretched, so d ln m/d ln V is 0.99. The net moment doesn't change.", "The remaining notes are on the crystal's structure and ground state.", "Another structure of this formula, one from our own calculations in space group Imma, lies 30 meV per atom below the crystal."]}, "run_times": {"this_property": ["r²SCAN+U relaxation in a fixed cell, 5 runs (14 atoms, 7×7×7 k-mesh, spin-polarised): from 25 s (1 step) to 99 s (5 steps) on 16 vCPUs (AMD EPYC), summing to 4.0 min.", "r²SCAN+U single point with band energies, 3 runs (14 atoms, 7×7×7 k-mesh, bands at 48 k-points, spin-polarised): 18 to 30 s each on 16 vCPUs, summing to 69 s.", "Together these used 82 vCPU-minutes."]}}